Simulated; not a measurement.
{"formula": "SrMg2Ag", "space_group": "Cmcm", "property": "vacancy", "of": {"defect": "Sr vacancy", "charge": 0}, "method": {"name": "r²SCAN supercell, relaxed in a fixed cell", "program": "dft", "known_error": "In 25 pure metals the vacancy's energy was 0.3 eV from the measured one on average and up to 1.1 eV off; no alloy or metallic compound was checked, and of magnetic compounds only two oxides, whose O vacancies were 0.3 and 0.9 eV too high."}, "notes": ["It is in a supercell of 48 atoms that repeats every 11.3 Å.", "In the compound the chemical potential of Sr is at most its element's, and wherever it is lower, the vacancy costs less by as much."], "values": {"formation_energy_with_its_atom_put_in_its_element_eV": 2.16, "the_same_with_no_atom_moved_eV": 2.21, "element_as": "fcc Sr (space group Fm-3m, ferromagnetic in r²SCAN, unlike the real metal; the moments lower that metal by about 8 meV per Sr atom)", "change_of_net_moment_muB": 0.0}, "structure": {"cell": {"a": 4.519, "b": 11.272, "c": 8.503}, "sites": [["Sr", "4c", 0, 0.0536, 0.25], ["Mg", "8f", 0, 0.3395, 0.0579], ["Ag", "4c", 0, 0.7707, 0.25]], "relaxed_in": "r²SCAN", "starting_structure": "a calculated one from the Materials Cloud three-dimensional crystals database, as copied in the data set Massive Atomic Diversity"}, "ground_state": {"method": "r²SCAN", "program": "dft", "energy_above_hull_meV_per_atom": 0, "magnetic_order": "none"}, "notes_on_the_results": {"notes": ["Relaxing moves the nearest atoms: 3 Ag by under 0.01 Å on average; 10 Mg by 0.03 to 0.15 Å inwards.", "A learned potential (PET-OMat) gave DFT its first guess, and found no other low minimum by pushing the atoms around this vacancy."]}, "run_times": {"this_property": ["The learned potential PET-OMat, relaxations of a supercell with a vacancy (47 atoms, 1 defect position): 30 s on 16 vCPUs (AMD EPYC).", "r²SCAN relaxation in a fixed cell, 2 runs (16 k-points, 3 steps): 23 s (48 atoms) and 28 s (47 atoms) on 16 vCPUs (AMD EPYC).", "r²SCAN single point, 5 runs: from 11 s (8 atoms, 750 k-points) to 64 s (47 atoms, 16 k-points, spin-polarised) on 16 vCPUs (AMD EPYC), summing to 3.5 min.", "r²SCAN single point (8 atoms, 96 k-points): 7 s on 4 vCPUs (AMD EPYC).", "Together these used 78 vCPU-minutes.", "Its runs, timed or not, include those on the perfect crystal, but not any shared ones behind its element's energy."]}}